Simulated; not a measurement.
{"formula": "TiRhAs", "space_group": "P-62m", "property": "Bader charges", "method": {"name": "r²SCAN, with Bader's analysis of the density", "program": "our DFT code", "known_error": "In our tests on over 100 crystals, our DFT code's and VASP's mean charges of an element differed by 0.01 e in the median, and by about 0.3 e at most, in perchlorates, where our DFT code's match a calculation with all the electrons."}, "notes": ["Sites are numbered by element in the order of the structure's list, and are given only where an element's atoms differ by 0.05 e or more.", "A Bader charge is not an oxidation state: in a salt it's usually smaller, and in an alloy it also counts how the atoms share the space.", "Our own script averages the atoms' charges, and gives any maximum of the density on a bond between two like atoms of a non-metal or metalloid to those atoms.", "Electrons between the atoms, as in an electride, count as an atom's unless the density has a maximum there."], "structure": {"cell": {"a": 6.467, "c": 3.73}, "sites": [["Ti", "3f", 0.4106, 0, 0], ["Rh", "3g", 0.7401, 0, 0.5], ["As", "1a", 0, 0, 0], ["As", "2d", "1/3", "2/3", 0.5]], "relaxed_in": "r²SCAN", "starting_structure": "a calculated one from the Open Quantum Materials Database"}, "values": {"mean_charges_e": {"Ti": 1.46, "Rh": -0.66, "As": -0.8}, "charges_of_unlike_sites_e": {"As1": -0.52, "As2": -0.95}, "mean_basin_volumes_Å3": {"Ti": 10.3, "Rh": 17.3, "As": 17.5}}, "ground_state": {"method": "r²SCAN", "program": "our DFT code", "energy_above_hull_meV_per_atom": 99, "magnetic_order": "none"}, "notes_on_the_results": {"notes": ["The remaining notes are on the crystal's structure and ground state.", "The crystal lies 99 meV per atom above another structure of this formula, one from OQMD in space group F-43m.", "Another structure of this formula, a measured one (COD 1008991) in space group Pnma, lies 46 meV per atom below the crystal."]}, "run_times": {"this_property": ["Our DFT code, r²SCAN single point with Bader charges (9 atoms, 832 k-points): 47 s on 4 vCPUs (Intel Xeon)."]}}